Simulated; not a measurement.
{"series": "Ions by the loss of Cl from IrCl(CO)ₙ, in the gas", "what_changes": "the number of CO ligands, n", "about": "These values are gathered from the members' own records, and the series may have further members that aren't given here. A pair of members is compared in the methods that have both. The methods disagree on it if two put it in opposite orders, each by more than any stated margin, and it's otherwise too close to tell if one is within that margin. Signs are counted likewise. A percentage is null where the mean size is within the margin. Agreement between methods doesn't show that they're right.", "quantities": [{"quantity": "the threshold at 0 K of dissociative attachment, with the electron on what is lost, in eV", "methods_and_checks": ["A threshold is the least energy that an electron has to bring for the parts at rest, with no barrier or resonance calculated, and a negative one means that the step gives out energy. Single points in PySCF, in a triple-zeta basis with diffuse functions (quadruple zeta for CCSD(T)), on ωB97X-D3(BJ) structures, with a shared spin–orbit shift and, unless the value is vertical, zero-point energy. A member may never have been made. Each ion has the lowest form that any start reached. Other isomers weren't searched for, and may lie lower. Thresholds of attachment aren't checked against measurements."], "members": [{"member": "e⁻ + IrCl → Ir + Cl⁻", "ωB97M-V": 0.02, "PBE0-D3(BJ)": -0.03, "r²SCAN-D4": 0.14, "B2GP-PLYP-D3(BJ)": -0.05, "CCSD(T)": -0.07}, {"member": "e⁻ + IrCl(CO) → Ir(CO) + Cl⁻", "ωB97M-V": -0.08, "PBE0-D3(BJ)": -0.01, "r²SCAN-D4": -0.05, "B2GP-PLYP-D3(BJ)": -0.25, "CCSD(T)": -0.23}, {"member": "e⁻ + IrCl(CO)2 → Ir(CO)2 + Cl⁻", "ωB97M-V": 0.19, "PBE0-D3(BJ)": 0.48, "r²SCAN-D4": 0.61, "B2GP-PLYP-D3(BJ)": 0.47, "CCSD(T)": 0.41}, {"member": "e⁻ + IrCl(CO)3 → Ir(CO)3 + Cl⁻", "ωB97M-V": 0.46, "PBE0-D3(BJ)": 0.41, "r²SCAN-D4": 0.34, "B2GP-PLYP-D3(BJ)": 0.47, "CCSD(T)": 0.49}], "agreement": {"margin": 0.05, "all methods": {"on_each_member's_sign": {"agree": 2, "disagree": 1, "too_close_to_tell": 1}, "on_each_pair's_order": {"agree": 4, "disagree": 1, "too_close_to_tell": 1}}, "PBE0-D3(BJ) against ωB97M-V": {"on_each_member's_sign": {"agree": 2, "disagree": 0, "too_close_to_tell": 2}, "on_each_pair's_order": {"agree": 4, "disagree": 1, "too_close_to_tell": 1}, "mean_difference": 0.065, "mean_absolute_difference_as_percent_of_the_mean_size": 61.3, "mean_absolute_difference_in_changes_between_members_as_percent_of_their_mean_size": 63.7}, "r²SCAN-D4 against ωB97M-V": {"on_each_member's_sign": {"agree": 2, "disagree": 0, "too_close_to_tell": 2}, "on_each_pair's_order": {"agree": 5, "disagree": 1}, "mean_difference": 0.113, "mean_absolute_difference_as_percent_of_the_mean_size": 92.0, "mean_absolute_difference_in_changes_between_members_as_percent_of_their_mean_size": 95.5}, "B2GP-PLYP-D3(BJ) against ωB97M-V": {"on_each_member's_sign": {"agree": 3, "disagree": 0, "too_close_to_tell": 1}, "on_each_pair's_order": {"agree": 5, "disagree": 0, "too_close_to_tell": 1}, "mean_difference": 0.0125, "mean_absolute_difference_as_percent_of_the_mean_size": 70.7, "mean_absolute_difference_in_changes_between_members_as_percent_of_their_mean_size": 79.9}, "CCSD(T) against ωB97M-V": {"on_each_member's_sign": {"agree": 3, "disagree": 0, "too_close_to_tell": 1}, "on_each_pair's_order": {"agree": 6, "disagree": 0}, "mean_difference": 0.0025, "mean_absolute_difference_as_percent_of_the_mean_size": 65.3, "mean_absolute_difference_in_changes_between_members_as_percent_of_their_mean_size": 68.7}}}, {"quantity": "the threshold at 0 K of dissociative ionisation, in eV", "methods_and_checks": ["A threshold is the least energy that an electron has to bring for the parts at rest, with no barrier or resonance calculated, and a negative one means that the step gives out energy. Single points in PySCF, in a triple-zeta basis with diffuse functions (quadruple zeta for CCSD(T)), on ωB97X-D3(BJ) structures, with a shared spin–orbit shift and, unless the value is vertical, zero-point energy. A member may never have been made. Each ion has the lowest form that any start reached. Other isomers weren't searched for, and may lie lower. The check that follows covers only the members that are marked as within it. On 16 measured thresholds of dissociative ionisation (of halomethanes, three hydrides and three carbonyls), ωB97M-V is off by a mean of 0.25 eV (2.1%), which passes the limit of 3% that was set beforehand, as do its trends."], "members": [{"member": "e⁻ + IrCl → Ir⁺ + Cl + 2 e⁻", "note": "The methods disagree on the spin of Ir⁺: the triplet is lower in ωB97M-V, by up to 0.13 eV. The relaxed Ir⁺ is taken as the quintet in every method.", "ωB97M-V": 12.47, "PBE0-D3(BJ)": 12.35, "r²SCAN-D4": 12.55, "B2GP-PLYP-D3(BJ)": 12.27, "CCSD(T)": 12.12}, {"member": "e⁻ + IrCl(CO) → Ir(CO)⁺ + Cl + 2 e⁻", "ωB97M-V": 11.91, "PBE0-D3(BJ)": 12.07, "r²SCAN-D4": 12.25, "B2GP-PLYP-D3(BJ)": 12.02, "CCSD(T)": 11.97}, {"member": "e⁻ + IrCl(CO)2 → Ir(CO)2⁺ + Cl + 2 e⁻", "note": "The triplet of Ir(CO)2⁺ lies too close to its singlet to be sure of its spin.", "ωB97M-V": 12.26, "PBE0-D3(BJ)": 12.45, "r²SCAN-D4": 12.69, "B2GP-PLYP-D3(BJ)": 12.51, "CCSD(T)": 12.37}, {"member": "e⁻ + IrCl(CO)3 → Ir(CO)3⁺ + Cl + 2 e⁻", "ωB97M-V": 11.58, "PBE0-D3(BJ)": 11.7, "r²SCAN-D4": 11.87, "B2GP-PLYP-D3(BJ)": 11.73, "CCSD(T)": 11.61}], "agreement": {"margin": 0.05, "all methods": {"on_each_member's_sign": {"agree": 4, "disagree": 0}, "on_each_pair's_order": {"agree": 5, "disagree": 1}}, "PBE0-D3(BJ) against ωB97M-V": {"on_each_member's_sign": {"agree": 4, "disagree": 0}, "on_each_pair's_order": {"agree": 5, "disagree": 1}, "mean_difference": 0.0875, "mean_absolute_difference_as_percent_of_the_mean_size": 1.2, "mean_absolute_difference_in_changes_between_members_as_percent_of_their_mean_size": 32.1}, "r²SCAN-D4 against ωB97M-V": {"on_each_member's_sign": {"agree": 4, "disagree": 0}, "on_each_pair's_order": {"agree": 5, "disagree": 1}, "mean_difference": 0.285, "mean_absolute_difference_as_percent_of_the_mean_size": 2.4, "mean_absolute_difference_in_changes_between_members_as_percent_of_their_mean_size": 36.4}, "B2GP-PLYP-D3(BJ) against ωB97M-V": {"on_each_member's_sign": {"agree": 4, "disagree": 0}, "on_each_pair's_order": {"agree": 5, "disagree": 1}, "mean_difference": 0.0775, "mean_absolute_difference_as_percent_of_the_mean_size": 1.5, "mean_absolute_difference_in_changes_between_members_as_percent_of_their_mean_size": 46.0}, "CCSD(T) against ωB97M-V": {"on_each_member's_sign": {"agree": 4, "disagree": 0}, "on_each_pair's_order": {"agree": 5, "disagree": 1}, "mean_difference": -0.0375, "mean_absolute_difference_as_percent_of_the_mean_size": 1.1, "mean_absolute_difference_in_changes_between_members_as_percent_of_their_mean_size": 46.7}}}, {"quantity": "the threshold at 0 K of dissociative attachment, with the electron on what remains, in eV", "methods_and_checks": ["A threshold is the least energy that an electron has to bring for the parts at rest, with no barrier or resonance calculated, and a negative one means that the step gives out energy. Single points in PySCF, in a triple-zeta basis with diffuse functions (quadruple zeta for CCSD(T)), on ωB97X-D3(BJ) structures, with a shared spin–orbit shift and, unless the value is vertical, zero-point energy. A member may never have been made. Each ion has the lowest form that any start reached. Other isomers weren't searched for, and may lie lower. Thresholds of attachment aren't checked against measurements."], "members": [{"member": "e⁻ + IrCl → Ir⁻ + Cl", "note": "ωB97M-V is 0.41 eV from CCSD(T) for this value, so the main value is unsure. The spin–orbit shift, which is only rough for a transition metal's ions, is 0.20 eV for this value.", "ωB97M-V": 2.21, "PBE0-D3(BJ)": 2.08, "r²SCAN-D4": 2.12, "B2GP-PLYP-D3(BJ)": 1.96, "CCSD(T)": 1.8}, {"member": "e⁻ + IrCl(CO) → Ir(CO)⁻ + Cl", "note": "ωB97M-V is 0.76 eV from CCSD(T) for this value, so the main value is unsure. The spin–orbit shift, which is only rough for a transition metal's ions, is 0.38 eV for this value.", "ωB97M-V": 2.61, "PBE0-D3(BJ)": 2.32, "r²SCAN-D4": 2.25, "B2GP-PLYP-D3(BJ)": 1.78, "CCSD(T)": 1.85}, {"member": "e⁻ + IrCl(CO)2 → Ir(CO)2⁻ + Cl", "note": "ωB97M-V is 0.38 eV from CCSD(T) for this value, so the main value is unsure.", "ωB97M-V": 2.16, "PBE0-D3(BJ)": 1.96, "r²SCAN-D4": 1.93, "B2GP-PLYP-D3(BJ)": 1.61, "CCSD(T)": 1.78}, {"member": "e⁻ + IrCl(CO)3 → Ir(CO)3⁻ + Cl", "ωB97M-V": 1.61, "PBE0-D3(BJ)": 1.34, "r²SCAN-D4": 1.2, "B2GP-PLYP-D3(BJ)": 1.2, "CCSD(T)": 1.41}], "agreement": {"margin": 0.05, "all methods": {"on_each_member's_sign": {"agree": 4, "disagree": 0}, "on_each_pair's_order": {"agree": 4, "disagree": 1, "too_close_to_tell": 1}}, "PBE0-D3(BJ) against ωB97M-V": {"on_each_member's_sign": {"agree": 4, "disagree": 0}, "on_each_pair's_order": {"agree": 5, "disagree": 0, "too_close_to_tell": 1}, "mean_difference": -0.223, "mean_absolute_difference_as_percent_of_the_mean_size": 10.4, "mean_absolute_difference_in_changes_between_members_as_percent_of_their_mean_size": 18.0}, "r²SCAN-D4 against ωB97M-V": {"on_each_member's_sign": {"agree": 4, "disagree": 0}, "on_each_pair's_order": {"agree": 5, "disagree": 0, "too_close_to_tell": 1}, "mean_difference": -0.273, "mean_absolute_difference_as_percent_of_the_mean_size": 12.7, "mean_absolute_difference_in_changes_between_members_as_percent_of_their_mean_size": 35.7}, "B2GP-PLYP-D3(BJ) against ωB97M-V": {"on_each_member's_sign": {"agree": 4, "disagree": 0}, "on_each_pair's_order": {"agree": 4, "disagree": 1, "too_close_to_tell": 1}, "mean_difference": -0.51, "mean_absolute_difference_as_percent_of_the_mean_size": 23.7, "mean_absolute_difference_in_changes_between_members_as_percent_of_their_mean_size": 61.6}, "CCSD(T) against ωB97M-V": {"on_each_member's_sign": {"agree": 4, "disagree": 0}, "on_each_pair's_order": {"agree": 4, "disagree": 0, "too_close_to_tell": 2}, "mean_difference": -0.438, "mean_absolute_difference_as_percent_of_the_mean_size": 20.4, "mean_absolute_difference_in_changes_between_members_as_percent_of_their_mean_size": 56.1}}}]}